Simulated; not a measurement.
{"formula": "VRuIr2", "space_group": "Ama2", "property": "optical response and colour of a metal", "method": {"name": "r²SCAN", "program": "dft", "known_error": "In our tests on 21 metals, its reflectance near 633 nm missed the measured one by 4 percentage points in the median, but by 19 to 28 in copper, TiN and AuAl₂, and in an earlier test by 38 in VN."}, "notes": ["The spectrum is that of independent particles, without local fields or spin–orbit coupling. The free electrons' damping isn't calculated, but taken as 0.1 eV. The transitions between bands are smeared by 0.1 eV, and their lifetimes, which would smooth peaks and dips, are left out.", "A reflectance is a flat surface's at normal incidence, and the colour is that of its mirror reflection in daylight. They and ε are means over polarisations. The film is free-standing and has that mean ε, and the sunlight is AM1.5G. The sphere is far smaller than the wavelength, and a value for a range is a mean over photon energy.", "The lowest plasmon is taken as the first energy at which ε₁ rises through zero with an ε₂ under 2, or under 5 if that zero is sharp."], "values": {"unscreened_plasma_energy_of_free_electrons_eV": 4.26, "least_unscreened_plasma_energy_over_polarisations_eV": 3.99, "polarisation_of_plasmon_and_onset": "along a", "lowest_plasmon_eV": null, "interband_onset_eV": null, "reflectance_percent": {"450 nm": 71, "550 nm": 66, "633 nm": 64, "650 nm": 63}, "permittivity_at_633_nm": {"ε1": 16, "ε2": 48}, "interband_ε2": {"0.5 eV": 102, "0.75 eV": 55, "1 eV": 35, "1.25 eV": 43, "1.5 eV": 46, "2 eV": 47, "3 eV": 36, "5 eV": 11}, "colour_CIELAB": {"L*": 85, "a*": -1, "b*": -4, "C*": 4}, "sunlight_absorbed_by_an_opaque_piece_percent": 34, "daylight_through_a_10_nm_film_percent": 6, "width_of_hyperbolic_range_eV": 0.0, "absorption_of_a_small_sphere_in_water_um2_per_um3": {"400 to 700 nm": 5.1, "700 to 1350 nm": 2.7}, "mean_interband_ε2_from_800_to_2500_nm": 51}, "structure": {"cell": {"a": 4.296, "b": 9.37, "c": 5.427}, "sites": [["V", "4b", 0.25, 0.1654, 0], ["Ru", "4b", 0.25, 0.4169, 0.2556], ["Ir", "4b", 0.25, 0.1679, 0.5014], ["Ir", "4b", 0.25, 0.4166, 0.7485]], "relaxed_in": "r²SCAN", "starting_structure": "a calculated one from the Open Quantum Materials Database"}, "ground_state": {"method": "r²SCAN", "program": "dft", "energy_above_hull_meV_per_atom": 0, "magnetic_order": "none"}, "notes_on_the_results": {"notes": ["The free electrons' plasma energy is 4.26 eV (4.7 along a, 4.0 along b and 4.1 along c). The plasmon is given for light polarised along a, where the crystal conducts best. That polarisation's ε₁ first rises through zero at 1.06 eV, but with an ε₂ of 41 that is too damped to count as a plasmon. That polarisation has no plasmon up to 24 eV.", "Up to 8 eV, the mean ε₂ of the transitions between bands has a local peak of 57 at 2.4 eV. For light polarised along a, the ε₂ of the transitions between bands is already over 1 at 0.3 eV, the lowest energy that is looked at, so no onset is given.", "At 633 nm, depending on the polarisation, it reflects 69% along a, 61% along b and 61% along c, a contrast of 8 points.", "The absorption of a small sphere of it in water has no strong, clear peak between 0.5 and 5 eV, but rises to 39 μm² per μm³ by 5 eV. The sphere's plasmon needs ε₁ near −3.5 and a small ε₂.", "From 2.06 eV to 2.51 eV, ε₁ is negative for one polarisation and positive for another, and that is the widest of several such stretches. But to count as hyperbolic it has to be larger in size than ε₂ in both, and no such range is 0.05 eV wide. Within that stretch it comes nearest at 2.44 eV, where ε is −5.7 + 48i along a, 6.2 + 62i along b and 7.8 + 63i along c."]}, "run_times": {"this_property": ["r²SCAN single point with independent-particle optics (8 atoms, 576 k-points, 144-point k-mesh for the optics, 139 bands, k·p interpolation between the k-points): 2.5 min on 4 vCPUs (Intel Xeon)."]}}